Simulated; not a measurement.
{"what": "the Ti 2p and O 1s XPS lines at a defect", "defect": "Ti in place of Hf", "place": "2.9 Å from the electrode's outer plane at interface 1", "stack": "monoclinic HfO₂(010) between TiN(001) electrodes with 7.5 more O per nm²", "series": ["XPS lines: Impurities in place of the oxide's cation at interface 1, in a stack of monoclinic HfO₂(010) between TiN(001) electrodes with 7.5 more O per nm², by the element", "XPS lines: Ti in place of the oxide's cation at the interface, for monoclinic HfO₂ between electrodes, by the electrode"], "model": "The clean cell has 304 atoms and an area of 107 Å², with sides of 10.6 and 10.7 Å. It repeats the electrode and the oxide with no vacuum, so it's a shorted capacitor with two interfaces, whose outer planes of metal are 21.9 Å apart. The electrode is 5 atomic planes of rock-salt TiN(001). It's strained by +2.5% and −3.0% in the plane, to fit the oxide, which has r²SCAN's lattice. The oxide has 8 O atoms beyond its formula for each interface. From interface 1 to 2, its planes of 8 cations have 16, 16, 16, 16, 16, 16, 16 and 16 O atoms before, between and after them. The learned potential PET-MAD annealed its faces from 2200 K, with springs that kept the electrode whole and the layers from mixing. r²SCAN took the lowest of 3 such stacks, tried 14 local disturbances on it (none of the last round lowered it by over 0.06 eV), and relaxed its atoms and period. It is one model, and a real interface has many structures.", "method": "XPS binding energies by ΔSCF in VASP 6.6.1, with plane waves to 420 eV and PAW potentials, in the meta-GGA r²SCAN, the meta-GGA LAK and the GGA PBEsol, each self-consistent. A binding energy is the total energy with one core electron taken from one atom, less the ground state's, with the atoms held. The valence electrons relax about the hole. The hole is spherical and has no spin, and the other core electrons are frozen, so there are no multiplets, spin–orbit splittings, satellites or widths. The structures were relaxed beforehand in our DFT code's r²SCAN. The runs have the one k-point (¼, ¼, 0), 0.2 eV of Gaussian smearing and no spin. The electron goes to the Fermi level, so the cell stays neutral. The hole's periodic images are removed by this study's own model of a Gaussian charge between grounded plates, with the oxide's calculated optical permittivity. The metal's electrons screen the hole, partly on its own atom, whose gain is counted in the bands within about 1 eV of the Fermi level. Holes are made only in the metal and within about 5.5 Å of it, since in so small a cell a further one and its images can pull the oxide's conduction band down to the Fermi level. The defect has the lowest form that a search found near its site, from starts that were built by rule or proposed by learned potentials. It's named as it was built, and its bonds show what it became. Only a few of the added and near atoms have a hole. Most near ones were picked for a bond to an added atom or for the largest change of their potential in our DFT code, so they aren't typical. The Fermi level sets its charge. Its own images are removed by that model too, with the static permittivity and a charge that is fitted to the far atoms' levels. The PAW files are Hf_sv_GW, N, O and Ti_sv. Where mixing didn't settle, a run went on by direct minimisation, and any error from FEXCP is that first try's.", "known_errors": "Against measurements, this study's HSE06 values (r²SCAN's at metals) were off on average by 0.32 eV (28.4%) in 55 shifts of atoms at interfaces or defects (with the right sign in 50 of the 51 of 0.3 eV or more), 0.33 eV (12.1%) in 16 shifts between layers (with the right sign in 16 of the 16 of 0.3 eV or more) and 0.42 eV (42% of a typical shift of 1 eV) in 38 lines counted from another element's or from a metal's Fermi level. Our marks are 25% with nine right signs in ten for each of the first two groups, and 0.5 eV for the third. By those, the first misses. Without GeO₂'s values, whose miss led us to change Ge's PAW file, the first group was 0.29 eV (26.6%) off, and the first misses. 49 more measured values have no calculated one. A measured peak's assignment to a bonding is itself often inferred, and some were measured on another shell, as Ga's and Ge's 3d. Of the shifts in the first two groups, O's 12 were 0.50 eV (32.1%) off. As a test of the frozen core, HSE06's shifts between gas molecules were set against all-electron ΔSCF in PySCF: Ti 2p was, in one shift, 0.29 eV (7%) too large; O 1s was, on average over 15 shifts, 0.02 eV (1%) off. The oxide's binding energies include this model's interface dipole, and are probably too high: against 18 measurements, such stacks' barriers for electrons in our DFT code's HSE06 were 0.8 eV off on average (25%) with oxidised interfaces and 1.3 eV (42%) with stoichiometric ones, mostly too low. In r²SCAN, in two stacks on Ru, a 4 × 4 mesh of k-points lowered the metal's line by 0.12 to 0.13 eV, which can be most of a metal atom's shift, and six of the oxide's by up to 0.06 eV (6% of a shift of 1 eV). In four stacks, twice the area moved eight of the oxide's lines by −0.07 to +0.12 eV. It raised most those whose hole draws part of an electron into the oxide, as happens where the barrier is low. ", "notes": ["A hole within 3.5 Å of the metal can take much of an electron from it. Its value is then that of this well-screened state, which lies up to about 1 eV under the poorly screened one, may hold only part of the line's intensity, and doesn't count in a mean line. That is so in r²SCAN, LAK and PBEsol for Ti305 with the defect."], "conventions": "A shift is positive where the binding energy is higher, and counts from a layer's mean line in the clean stack: Ti 2p from that of the electrode and O 1s from that of the monoclinic HfO₂(010). A mean line is that of the layer's regular inner atoms, with their mean initial state and the mean screening of up to three of them. In the oxide they are those 3 to 5.5 Å from the metal, which screens them more than it would a thick film, and so unevenly that this zero is uncertain by a few tenths of an eV. A shift's initial-state part is that of the core's Kohn–Sham level in the ground state, and its final-state part is the rest, which comes from how the hole is screened. Each binding energy is calculated as a difference from the same line in a gas, and put on an absolute scale by the measured Ti 2p₃/₂ at 465.4 eV in TiCl₄ (as given in Kahk, Faraday Discuss., 236, 364, 2022) and O 1s at 539.9 eV in H₂O (as given in Huang, J. Chem. Theory Comput., 20, 7990, 2024). A shift uses no measured value. Bader charges are our DFT code's, in r²SCAN, without the hole. Atoms keep their numbers in the clean stack. A depth counts from the plane that divides two layers, which an interface's own atoms can lie on either side of. Added atoms follow the last. A change is an atom's binding energy with the defect, less its own in the clean stack. Places in Å count from the defect's centre, with z across the layers.", "mean_lines_of_the_clean_stack": [{"line": "Ti 2p", "layer": "electrode", "inner_atoms": 12, "of_which_a_hole_counts_in_the_mean": 1, "shift_eV": "the zero", "Ti 2p₃/₂ binding energy from the Fermi level, eV": {"r²SCAN": 455.15, "LAK": 455.02, "PBEsol": 455.58}, "standard_deviation_of_their_initial_state_shifts_in_PBEsol_eV": 0.04}, {"line": "O 1s", "layer": "monoclinic HfO₂(010)", "inner_atoms": 32, "of_which_a_hole_counts_in_the_mean": 3, "shift_eV": "the zero", "O 1s binding energy from the Fermi level, eV": {"r²SCAN": 530.64, "LAK": 530.63, "PBEsol": 530.7}, "standard_deviation_of_their_initial_state_shifts_in_PBEsol_eV": 0.21, "part of the line that is screening by the other layers, in the continuum model, eV": -0.27}], "the_same_atoms_in_the_clean_stack": [{"atom": "O126", "place": "2.1 Å into the monoclinic HfO₂(010) from the electrode's outer plane at interface 1", "bonds_angstrom": {"Ti118": 1.925, "Hf130": 2.045, "Hf134": 2.082}, "bond_angles_degrees": [107, 108, 145], "bader_charge": -1.25, "O 1s shift, eV": {"r²SCAN": -0.69, "LAK": -0.72, "PBEsol": -0.63}, "parts_of_PBEsol's_shift_eV": {"initial_state": -0.17, "final_state": -0.46}, "O 1s binding energy from the Fermi level, eV": {"r²SCAN": 529.95, "LAK": 529.91, "PBEsol": 530.07}, "its_gain_of_electrons_with_the_hole_in_r²SCAN": -0.01}, {"atom": "O149", "place": "4.5 Å into the monoclinic HfO₂(010) from the electrode's outer plane at interface 1", "bonds_angstrom": {"Hf157": 2.13, "Hf133": 2.169, "Hf153": 2.225, "Hf130": 2.354}, "bader_charge": -1.38, "O 1s shift, eV": {"r²SCAN": -0.12, "LAK": -0.13, "PBEsol": -0.11}, "parts_of_PBEsol's_shift_eV": {"initial_state": -0.08, "final_state": -0.03}, "O 1s binding energy from the Fermi level, eV": {"r²SCAN": 530.52, "LAK": 530.5, "PBEsol": 530.59}, "its_gain_of_electrons_with_the_hole_in_r²SCAN": 0.0}], "with_the_defect": [{"place": "2.9 Å into the monoclinic HfO₂(010) from the electrode's outer plane at interface 1", "new_bonds_angstrom": {"O124–Ti305": 2.05, "O126–Ti305": 1.92, "O138–Ti305": 1.97, "O142–Ti305": 2.05, "O292–Ti305": 1.95, "O293–Ti305": 1.95}, "atoms_with_a_hole": [{"atom": "Ti305", "which": "added", "place": "2.9 Å into the monoclinic HfO₂(010) from the electrode's outer plane at interface 1", "bonds_angstrom": {"O126": 1.918, "O292": 1.948, "O293": 1.95, "O138": 1.97, "O142": 2.047, "O124": 2.05}, "bader_charge": 2.32, "Ti 2p shift, eV": {"r²SCAN": 1.83, "LAK": 1.89, "PBEsol": 1.58}, "parts_of_PBEsol's_shift_eV": {"initial_state": 1.13, "final_state": 0.45}, "Ti 2p₃/₂ binding energy from the Fermi level, eV": {"r²SCAN": 456.97, "LAK": 456.91, "PBEsol": 457.15}, "its_gain_of_electrons_with_the_hole_in_r²SCAN": 0.93}, {"atom": "O126", "which": "bonded to the added Ti", "place": "2.0 Å into the monoclinic HfO₂(010) from the electrode's outer plane at interface 1", "bonds_angstrom": {"Ti305": 1.918, "Ti118": 1.935, "Hf134": 2.098}, "bond_angles_degrees": [106, 110, 144], "bader_charge": -1.19, "O 1s shift, eV": {"r²SCAN": -0.64, "LAK": -0.68, "PBEsol": -0.58}, "parts_of_PBEsol's_shift_eV": {"initial_state": 0.08, "final_state": -0.66}, "O 1s binding energy from the Fermi level, eV": {"r²SCAN": 530.0, "LAK": 529.96, "PBEsol": 530.12}, "its_gain_of_electrons_with_the_hole_in_r²SCAN": -0.01, "change_eV": {"r²SCAN": 0.05, "LAK": 0.04, "PBEsol": 0.05}, "parts_of_PBEsol's_change_eV": {"initial_state": 0.25, "final_state": -0.2}}, {"atom": "O149", "which": "2.7 Å from the defect's centre", "place": "4.7 Å into the monoclinic HfO₂(010) from the electrode's outer plane at interface 1", "bonds_angstrom": {"Hf157": 2.065, "Hf133": 2.09, "Hf153": 2.169}, "bond_angles_degrees": [102, 110, 144], "bader_charge": -1.35, "O 1s shift, eV": {"r²SCAN": -0.38, "LAK": -0.39, "PBEsol": -0.38}, "parts_of_PBEsol's_shift_eV": {"initial_state": -0.3, "final_state": -0.08}, "O 1s binding energy from the Fermi level, eV": {"r²SCAN": 530.26, "LAK": 530.24, "PBEsol": 530.31}, "its_gain_of_electrons_with_the_hole_in_r²SCAN": 0.0, "change_eV": {"r²SCAN": -0.26, "LAK": -0.26, "PBEsol": -0.28}, "parts_of_PBEsol's_change_eV": {"initial_state": -0.23, "final_state": -0.05}}], "near_atoms_angstrom": {"Ti305": [0.0, 0.0, 0.0], "O126": [1.6, 0.61, -0.87], "O292": [-0.92, 1.44, -0.93], "O293": [0.61, -1.55, -1.01], "O138": [0.87, 1.18, 1.31], "O142": [-0.53, -1.28, 1.51], "O124": [-1.62, -0.91, -0.87], "O149": [-1.73, 1.19, 1.78], "Ti118": [1.84, -0.54, -2.4], "N107": [-0.19, -0.01, -3.07], "O146": [2.14, -1.43, 1.69], "Ti119": [-0.62, -2.05, -2.35], "Hf135": [-1.97, -2.51, 0.55], "Ti112": [-2.29, 0.44, -2.25], "Hf134": [2.5, 2.12, 0.28], "Ti111": [0.11, 2.17, -2.51], "O294": [1.01, 3.15, -1.04]}, "PBEsol's initial-state changes of the near atoms' lines, with no hole, eV": {"O126 1s": 0.25, "O292 1s": 0.11, "O293 1s": 0.2, "O138 1s": 0.04, "O142 1s": -0.04, "O124 1s": 0.18, "O149 1s": -0.23, "Ti118 2p": -0.06, "N107 1s": -0.03, "O146 1s": -0.05, "Ti119 2p": 0.03, "Hf135 4f": -0.04, "Ti112 2p": -0.03, "Hf134 4f": 0.01, "Ti111 2p": 0.02, "O294 1s": -0.01}}], "agreement_of_the_functionals_on_the_changes": {"margin": 0.1, "all methods": {"on_each_atom's_sign": {"agree": 1, "disagree": 0, "too_close_to_tell": 1}, "on_each_pair's_order": {"agree": 1, "disagree": 0}}, "LAK against r²SCAN": {"on_each_atom's_sign": {"agree": 1, "disagree": 0, "too_close_to_tell": 1}, "on_each_pair's_order": {"agree": 1, "disagree": 0}, "mean_difference": -0.005, "mean_absolute_difference_as_percent_of_the_mean_size": 3.2, "mean_absolute_difference_in_changes_between_atoms_as_percent_of_their_mean_size": 3.2}, "PBEsol against r²SCAN": {"on_each_atom's_sign": {"agree": 1, "disagree": 0, "too_close_to_tell": 1}, "on_each_pair's_order": {"agree": 1, "disagree": 0}, "mean_difference": -0.01, "mean_absolute_difference_as_percent_of_the_mean_size": 6.5, "mean_absolute_difference_in_changes_between_atoms_as_percent_of_their_mean_size": 6.5}}, "median minutes for one hole on 32 CPUs, with each functional starting from the last one's orbitals": {"PBEsol": 11.9, "r²SCAN": 8.2, "LAK": 9.4}, "run_times": ["single points of the ground state in VASP, in PBEsol, then r²SCAN, then LAK, 2 runs (304 atoms): 2,187 to 3,505 s each on 32 vCPUs (AMD EPYC).", "single points with a core hole in VASP, in PBEsol, then r²SCAN, then LAK, 9 runs (304 atoms): 1,310 to 4,890 s each on 32 vCPUs (AMD EPYC, Intel Xeon)."]}